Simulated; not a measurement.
{"formula": "Mg3Si2O5(OH)4", "space_group": "P6_3cm", "property": "electric field gradients and quadrupole couplings", "method": {"name": "r²SCAN+rVV10", "program": "dft", "known_error": "In our tests on 74 crystals, 83 quadrupole couplings of various elements lay typically 10% from the measured ones, and within 25% four times in five, though small ones can be far off."}, "notes": ["The gradients are for atoms at rest. Vzz is the tensor's principal value of largest size. A coupling is the size of eQVzz/h, for the isotope's tabulated quadrupole moment Q (Stone, IAEA, INDC(NDS)-0833, 2021). A site's number counts its element's sites in the structure's order.", "Our tests had no ²H. Where water or a CH₃, NH₃ or NH₄ group turns, a measured coupling is an average, and can be far smaller.", "The remaining notes are on the crystal's structure and ground state.", "The gap in r²SCAN+rVV10 is typically 20 to 30% too narrow, by our tests."], "values": {"sites": {"Mg": {"Vzz_1e21_V_per_m2": 0.65, "asymmetry": 0.56, "Vzz_axis": "at 54° to its shortest bond (to O)", "isotope": "25Mg", "quadrupole_coupling_size_MHz": 3.12, "highest_NQR_line_MHz": 0.887}, "H1": {"Vzz_1e21_V_per_m2": 4.68, "asymmetry": 0.0, "isotope": "2H", "quadrupole_coupling_size_MHz": 0.324, "highest_NQR_line_MHz": 0.243}, "H2": {"Vzz_1e21_V_per_m2": 4.42, "asymmetry": 0.01, "isotope": "2H", "quadrupole_coupling_size_MHz": 0.306, "highest_NQR_line_MHz": 0.23}, "Si": {"Vzz_1e21_V_per_m2": -2.05, "asymmetry": 0.0}, "O1": {"Vzz_1e21_V_per_m2": 14.3, "asymmetry": 0.0, "isotope": "17O", "quadrupole_coupling_size_MHz": 8.85, "highest_NQR_line_MHz": 2.65}, "O2": {"Vzz_1e21_V_per_m2": 4.78, "asymmetry": 0.0, "isotope": "17O", "quadrupole_coupling_size_MHz": 2.96, "highest_NQR_line_MHz": 0.887}, "O3": {"Vzz_1e21_V_per_m2": 12.9, "asymmetry": 0.0, "isotope": "17O", "quadrupole_coupling_size_MHz": 8.0, "highest_NQR_line_MHz": 2.4}, "O4": {"Vzz_1e21_V_per_m2": 8.9, "asymmetry": 0.23, "isotope": "17O", "quadrupole_coupling_size_MHz": 5.51, "highest_NQR_line_MHz": 1.64}}}, "structure": {"cell": {"a": 5.302, "c": 14.436}, "sites": [["Mg", "6c", 0.3316, 0, 0], ["H", "2a", 0, 0, 0.1445], ["H", "6c", 0.3471, 0, 0.3665], ["Si", "4b", "1/3", "2/3", 0.1918], ["O", "2a", 0, 0, 0.0781], ["O", "4b", "1/3", "2/3", 0.0814], ["O", "6c", 0.3344, 0, 0.4329], ["O", "6c", 0.4889, 0, 0.2336]], "relaxed_in": "r²SCAN+rVV10", "starting_structure": "a measured one from the Crystallography Open Database"}, "ground_state": {"method": "r²SCAN+rVV10", "program": "dft", "energy_above_hull_meV_per_atom": 0, "magnetic_order": "none"}, "run_times": {"this_property": ["r²SCAN+rVV10 single point with electric field gradients (36 atoms, 147 k-points): 12 s on 16 vCPUs (AMD EPYC)."]}}